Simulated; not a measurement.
{"formula": "NiPt3Si4", "space_group": "P2_1/m", "property": "dilute substitutional solute", "of": {"solute": "Ga"}, "method": {"name": "r²SCAN supercell, relaxed in a fixed cell and corrected for its strain", "program": "dft", "known_error": "In pure non-magnetic metals, plain r²SCAN missed 22 measured heats of solution by 0.13 eV on average and up to 0.5, 32 changes of volume by 0.6 Å³ and up to 3.8, with transition metals' the worst, and 18 bindings with a vacancy by 0.07 eV and up to 0.2, and all three heats at saturation were 0.3 to 0.7 eV too high; no compound was checked."}, "notes": ["One atom of Ga took the place of one of Si or Ni or Pt in a supercell of 96 atoms that repeats every 11.0 Å, and the atoms were relaxed in the fixed cell. Each of eight unlike sites was calculated.", "No site between the atoms was calculated. Each relaxation kept its starting symmetry, so a lower form with less would have been missed. Zero-point motion and the entropy of vibrations are left out.", "An element's sites are numbered in the order in which the structure lists them.", "The values leave out spin–orbit coupling."], "values": {"replaces": "Si", "site": ["Si", "2e", 0.82, 0.25, 0.0419], "heat_of_solution_from_its_element_eV": -0.82, "chemical_potential_of_the_replaced_atom_for_that_heat_from_its_element_eV": -0.37, "heat_of_solution_at_saturation_eV": -0.07, "change_of_volume_Å3_per_solute_atom": 1.0}, "structure": {"cell": {"a": 5.475, "b": 3.542, "c": 11.809, "beta": 90.08}, "sites": [["Ni", "2e", 0.002, 0.25, 0.3491], ["Pt", "2e", 0.5013, 0.25, 0.9006], ["Pt", "2e", 0.503, 0.25, 0.4035], ["Pt", "2e", 0.9995, 0.25, 0.841], ["Si", "2e", 0.306, 0.25, 0.7001], ["Si", "2e", 0.3152, 0.25, 0.217], ["Si", "2e", 0.82, 0.25, 0.0419], ["Si", "2e", 0.8422, 0.25, 0.5395]], "relaxed_in": "r²SCAN", "starting_structure": "an ordered model of a disordered alloy, made by putting other elements into a structure from the Materials Project or the Crystallography Open Database and relaxing it with the learned potential PET-OMat"}, "ground_state": {"method": "r²SCAN", "program": "dft", "energy_above_hull_meV_per_atom": 5, "magnetic_order": "none"}, "notes_on_the_results": {"notes": ["Its heat of solution on Si3 is −0.82 eV, counted from α-Ga (space group Cmce), so dissolving it gives off heat. That is for the growth of the host that favours the solute most, with a chemical potential, counted from the element at 0 K, of −0.37 eV for Si, in equilibrium with solid PtSi from the Materials Project and solid Ni₂Si from the Materials Project. It would be −0.67 eV on Si1, −0.66 eV on Si2, −0.66 eV on Si4, 1.59 eV on Ni, 1.61 eV on Pt3, 1.74 eV on Pt1 and 1.82 eV on Pt2, in the growth that favours each. So those differences aren't site preferences. In a growth in which the host is poorest in Si, the Ga prefers the site of Si3 to that of Ni by 2.70 eV. In a growth in which the host is poorest in Ni, the Ga prefers the site of Si3 to that of Ni by 2.11 eV. In a growth in which the host is poorest in Pt, the Ga prefers the site of Si3 to that of Ni by 2.11 eV. At saturation the heat on Si3 is −0.07 eV, with chemical potentials, counted from the elements at 0 K, of −0.46 eV for Ga and −0.08 eV for Si, in equilibrium with solid NiPtSi₂ (structure by analogy) and solid Pt₄GaSi₃ (structure by analogy). That heat depends on how stable solid NiPtSi₂ and solid Pt₄GaSi₃ really are, for which only a predicted structure was used. With little or no cost even then, it may dissolve far beyond the dilute limit, or form a compound that isn't listed.", "Relaxing moves the nearest atoms: 6 Pt by 0.06 Å outwards on average; 2 Si by 0.02 Å inwards on average. By the cell's stress and the host's bulk modulus, each atom of Ga would swell the crystal by 1.0 Å³, or 7% of a mean atom's volume. No moment was put on the solute."]}, "run_times": {"this_property": ["Choice of a supercell: 2 s on 16 vCPUs (Intel Xeon).", "r²SCAN single point, 19 runs: from 23 s (16 atoms, 648 k-points) to 6.7 min (96 atoms, 108 k-points) on 16 vCPUs (AMD EPYC), summing to 68 min.", "r²SCAN relaxation in a fixed cell, 16 runs (96 atoms, 12 k-points): from 79 s (4 steps) to 2.3 min (6 steps) on 16 vCPUs (AMD EPYC), summing to 26 min.", "Together these used 25 vCPU-hours.", "Its runs, timed or not, include those on the perfect crystal, but not any shared ones behind its elements' energies and its competing phases."]}}